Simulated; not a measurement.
{"formula": "CaRh2B2", "space_group": "Fddd", "property": "Seebeck coefficient against doping and temperature", "of": {"carriers": "electrons"}, "method": {"name": "Boltzmann equation at a constant relaxation time, on HSE06's bands with spin–orbit coupling, as our own script fitted them to its levels and r²SCAN's", "program": "The DFT code and BoltzTraP2 26.3.1", "known_error": "In our tests on five undoped semimetals at 300 K, it had the wrong sign in two, and missed the measured coefficients by 8 to 79 μV/K, while it gave another, Fe₂VAl, a false gap of about 1 eV. In later tests with the DFT code on ScAs and WSi₂, whose bands overlap by over 1 eV, it had the right signs, and missed their small coefficients by up to 7 μV/K. Our only test on a doped crystal whose bands overlap by over 0.1 eV in r²SCAN was Cu₃SbSe₄, which is really a semiconductor, and there it missed measured coefficients by up to 370 μV/K."}, "notes": ["BoltzTraP2 interpolated the bands from 837 k-points that symmetry leaves distinct, and misses further points near the edges by about 9 meV.", "Each mass is that of one parabolic band with as many electrons and the same conductivity or Seebeck coefficient. Those are of the electrons alone, and count the undoped crystal's own among them.", "The values without an axis are for grains of all orientations side by side.", "While one sign of carrier conducts, the coefficient depends on how the relaxation time changes with energy, and not on its length. The second set of values has scattering in proportion to the density of states, which in doped crystals missed measurements by more, nearly always falling short, and sometimes had the wrong sign. Among undoped semimetals it had the measured sign in CoSi, NbP, NbAs, TaAs and ScAs, but on r²SCAN's bands not in Fe₂VAl.", "Doping only moves the Fermi level in the static crystal's bands, which is crude at 10²¹ per cm³. Phonon drag and polarons are left out, and whether the crystal can be so doped or so heated isn't calculated."], "caution": "Some of these results are doubtful; see the notes after them.", "values": {"net_doping_per_cm3": [1e+18, 1e+19, 1e+20, 1e+21], "seebeck_coefficient_microvolt_per_K": {"300 K": [3, 3, 2, 0], "600 K": [7, 7, 6, -4], "900 K": [13, 13, 11, -9]}, "seebeck_coefficient_with_scattering_by_density_of_states_microvolt_per_K": {"300 K": [6, 6, 5, 2], "600 K": [11, 11, 10, 4], "900 K": [17, 17, 16, 10]}, "seebeck_coefficient_by_axis_microvolt_per_K": {"a": {"300 K": [-19, -19, -19, -10], "600 K": [-33, -33, -33, -25], "900 K": [-44, -44, -44, -43]}, "b": {"300 K": [9, 9, 9, 8], "600 K": [20, 20, 20, 13], "900 K": [32, 32, 31, 19]}, "c": {"300 K": [27, 27, 26, 8], "600 K": [48, 48, 46, 11], "900 K": [62, 61, 59, 14]}}, "conductivity_over_relaxation_time_1e18_per_ohm_m_s": {"300 K": [99, 99, 99, 97], "600 K": [100, 100, 100, 100], "900 K": [110, 110, 110, 100]}, "conductivity_over_relaxation_time_by_axis_1e18_per_ohm_m_s": {"a": {"300 K": [110, 110, 110, 140], "600 K": [110, 110, 110, 130], "900 K": [110, 110, 110, 130]}, "b": {"300 K": [130, 130, 130, 110], "600 K": [130, 130, 130, 120], "900 K": [140, 140, 140, 120]}, "c": {"300 K": [60, 60, 58, 43], "600 K": [64, 64, 62, 49], "900 K": [72, 72, 70, 58]}}, "undoped_seebeck_coefficient_microvolt_per_K": {"300 K": 3, "600 K": 7, "900 K": 13}, "undoped_seebeck_coefficient_with_scattering_by_density_of_states_microvolt_per_K": {"300 K": 6, "600 K": 11, "900 K": 17}, "undoped_seebeck_coefficient_by_axis_microvolt_per_K": {"a": {"300 K": -19, "600 K": -33, "900 K": -44}, "b": {"300 K": 9, "600 K": 20, "900 K": 32}, "c": {"300 K": 27, "600 K": 48, "900 K": 62}}, "undoped_conductivity_over_relaxation_time_1e18_per_ohm_m_s": {"300 K": 99, "600 K": 100, "900 K": 110}, "undoped_conductivity_over_relaxation_time_by_axis_1e18_per_ohm_m_s": {"a": {"300 K": 110, "600 K": 110, "900 K": 110}, "b": {"300 K": 130, "600 K": 130, "900 K": 140}, "c": {"300 K": 60, "600 K": 64, "900 K": 72}}, "undoped_carriers_of_each_sign_per_cm3": {"300 K": 6.9e+20, "600 K": 7.3e+20, "900 K": 8.1e+20}, "fermi_level_above_the_conduction_band_bottom_eV": {"300 K": [0.41, 0.41, 0.42, 0.52], "600 K": [0.41, 0.41, 0.42, 0.52], "900 K": [0.4, 0.41, 0.42, 0.52]}, "conductivity_mass_in_electron_masses": {"300 K": [0.41, 0.41, 0.42, 0.5], "600 K": [0.43, 0.43, 0.44, 0.51], "900 K": [0.47, 0.47, 0.47, 0.54]}, "seebeck_mass_in_electron_masses": {"300 K": [0.8, 0.8, 0.8, 0.88], "600 K": [0.84, 0.84, 0.85, 0.94], "900 K": [0.9, 0.9, 0.9, 1.0]}, "highest_power_factor_over_relaxation_time_1e10_W_per_m_K2_s": {"300 K": 0.0011, "600 K": 0.19, "900 K": 0.76}, "doping_at_that_power_factor_per_cm3": {"300 K": 1e+21, "600 K": 1e+21, "900 K": 1e+21}, "seebeck_coefficient_at_that_power_factor_microvolt_per_K": {"300 K": 0, "600 K": -4, "900 K": -9}, "overlap_of_these_bands_eV": 0.66}, "structure": {"origin_choice": 2, "cell": {"a": 5.922, "b": 9.225, "c": 10.515}, "sites": [["Ca", "8a", 0.125, 0.125, 0.125], ["Rh", "16g", 0.125, 0.125, 0.4946], ["B", "16f", 0.125, 0.4489, 0.125]], "relaxed_in": "r²SCAN", "starting_structure": "a measured one from the Crystallography Open Database"}, "ground_state": {"method": "r²SCAN", "program": "dft", "energy_above_hull_meV_per_atom": 0, "magnetic_order": "none"}, "notes_on_the_results": {"notes": ["The bands are r²SCAN's, corrected by a fit to HSE06's own levels at 77 k-points. Near the edges the fit misses a point that is left out of it by about 14 meV, on average.", "The bands have an overlap of 0.66 eV, against an overlap of 0.56 eV in r²SCAN with spin–orbit coupling. A narrow gap or an overlap can change much with the method, and these results with it. HSE06 was made self-consistent on a thin k-mesh, which can widen a narrow gap by about 0.05 eV.", "Within 0.3 eV of their bottom, the conduction bands have minima at a point near k = (0, 0, 0.81) (2 valleys), at Γ (one valley, 0.22 eV higher) and at a point near k = (0, 0.1, 0.31) (2 valleys, 0.25 eV higher). Here k is in the reciprocal axes of the conventional cell. Valleys with a barrier of under 15 meV between them count as one.", "If the real crystal has a gap, even HSE06 may leave it too narrow or closed, since the structure was relaxed without one, which can move the bonds that set it.", "The undoped crystal's own electrons and holes change the coefficient by 10 μV/K or more up to 10²¹ per cm³ at 300 K, up to 10²¹ at 600 K and up to 10²¹ at 900 K, and the second set's often at heavier doping and lower temperature too. Those values, of which some even have their sign reversed, hang on the overlap, and on giving electrons and holes the same relaxation time.", "The undoped values hang on the overlap, and the coefficient above all on the assumption that electrons and holes have the same relaxation time.", "The highest power factor is sought among the dopings of 10¹⁷ to 10²¹ per cm³ that give the coefficient the carriers' own sign, and leave the Fermi level within 0.5 eV of the overlap. At 300, 600 and 900 K it is still rising at one of those limits. At 300, 600 and 900 K its coefficient is under 100 μV/K in size, so the carriers' own conduction of heat would leave a poor thermoelectric."]}, "run_times": {"this_property": ["r²SCAN+SOC single point with band energies, 12 runs (10 atoms, 360 k-points): from 14 s (bands at 8 k-points) to 32 s (bands at 131 k-points) on 16 vCPUs (AMD EPYC), summing to 4.6 min.", "Gaussian-process model of a hybrid's correction to the bands, 5 runs: 1 to 2 s each on 4 vCPUs (AMD EPYC), summing to 9 s.", "HSE06+SOC single point with band energies, 4 runs (10 atoms, 3×3×3 k-mesh, light settings): from 4.2 min (bands at 16 k-points) to 5.8 min (bands at 21 k-points) on 16 vCPUs (AMD EPYC), summing to 21 min.", "BoltzTraP2, band interpolation and Boltzmann transport (10 atoms, 8 bands, 837 irreducible k-points): 29 s on 4 vCPUs (AMD EPYC).", "BoltzTraP2, band interpolation and search for valleys (10 atoms, 8 bands, 837 irreducible k-points): 25 s on 4 vCPUs (AMD EPYC).", "Together these used 6.8 vCPU-hours."]}}